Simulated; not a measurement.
{"property": "adsorption energy", "adsorbate": "phenol", "adsorbate_name": "phenol", "adsorbate_formula": "C6H6O", "surface": "bare TiN(100)", "series": ["Adsorption of water and the alcohols, ROH, on bare TiN(100), changing the group R", "Adsorption of substituted benzenes on bare TiN(100), changing the substituent", "Adsorption of phenol on the metals, nitrides and oxides that meet in selective deposition, changing the surface"], "definition": "The energy of the slab with one adsorbate, less those of the relaxed clean slab and the free adsorbate, so that a negative one means binding. It has no zero-point, thermal or spin–orbit term.", "method": "Plane-wave PAW DFT, with a dipole correction and Gaussian smearing of 0.2 eV, extrapolated to none. r²SCAN+rVV10 relaxed the slabs at a cutoff of 570 eV with a shifted 2×2 mesh, and their energies are single points with a Γ-centred 3×3 mesh. rev-vdW-DF2 and vdW-DF2 each relaxed the lowest structure and its references again, with no search of its own (so a looser form may be lower in it) and with the slab scaled to its own lattice, at 510 eV (570 for vdW-DF2). The free adsorbate is in a box, at Γ with 0.01 eV of smearing, relaxed from a conformer that the learned potential OrbMol chose. The DFT code's cutoffs are the middle of a smooth edge, and its single points have its search for lower electronic states. The slab's runs have no spin.", "slab": "The slab was cut from the bulk crystal, with 4 atomic layers. The lowest 2 are held at the bulk's places. Its cell has 52 Ti and 52 N, and one adsorbate on one side, which is 0.86 per nm².", "search": "The learned potential PET-MAD with D3 and another learned potential proposed poses from 240 starts and 64 further moves. DFT took a few steps in 10 trials, and went on to relax 4. The search was for the whole molecule, and didn't look for its reactions, whose products may lie much lower. Starts were put in contact, so a barrier may lie between the gas and a structure here.", "known_errors": "Against 5 measured energies of small molecules on RuO₂, IrO₂ and TiN, r²SCAN+rVV10 failed our check. It missed them by 0.47 eV on average (41% of their mean), mostly binding too strongly. The other methods' errors in the energies were 31% in rev-vdW-DF2, 17% in vdW-DF2 and 36% in RPBE. Against the RPA on its own structures, on Cu, Ru, Mo and TiN, r²SCAN+rVV10 bound molecules more strongly by 0.42 eV on average (44%, in 38 cases), and atoms and radicals by 0.45 eV (12%, in 17). rev-vdW-DF2 did so by 21% and 13%. In 70 random cases, two searches that were at least as thorough as this one differed by over 0.05 eV in five (by up to 1.2 eV, or about 50%), and in a sixth only one of them found a minimum with the molecule whole. So a lower structure is missed in a few per cent or more. In 25 cases, 1.3 to 2 times the area moved the energy by 0.02 eV on average (1%), and 0.19 at most. On ten metallic faces two more held layers moved CO's and O's energies by 0.06 eV on average (2%), and by 0.13 at most. ", "adsorption_energy_eV": {"r²SCAN+rVV10": -1.12, "rev-vdW-DF2": -0.93, "vdW-DF2": -0.78}, "agreement": "The 3 functionals agree on the sign. They span 0.34 eV, or 30% of r²SCAN+rVV10's value.", "log10_of_the_desorption_rate_per_s": {"about": "Only an estimate, which takes the binding energy for the barrier. Its prefactor of 1e16 per second is assumed, and could be off by two or three powers of ten. Each 0.1 eV of error in the energy is about another, and r²SCAN+rVV10 mostly binds too strongly, so the true rate is probably higher, and may lie outside the range. A reaction may come first.", "150 °C": {"r²SCAN+rVV10": 3, "range_over_the_functionals": [3, 7]}, "300 °C": {"r²SCAN+rVV10": 6, "range_over_the_functionals": [6, 9]}}, "in_r²SCAN+rVV10": {"geometry": {"about": "A bond here is a distance within 0.4 Å of the sum of two covalent radii, or 0.3 Å with H.", "binding": "Its O is bonded to 1 Ti of the surface. It donates 1 hydrogen bond.", "bonds_to_the_surface": {"adsorbate O (which had bonds to 1 C and 1 H) to surface Ti (which had 5 N among its neighbours)": {"ang": [2.42], "bond_index_ICOBI": [0.15]}}, "hydrogen_bonds_ang": [{"adsorbate O–H···N": 2.07}], "height_of_its_lowest_O_over_the_outermost_N_and_Ti_ang": 2.34, "its_most_changed_bonds_free_and_adsorbed_ang": {"O–H": [[0.962, 0.983]]}, "angles_free_and_adsorbed_deg": {"at its bonded O": [[108.9], [108.9]]}, "largest_move_in_the_slab_but_for_H_ang": {"N": 0.07}, "shortest_distance_to_its_periodic_images_ang": 5.61}, "parts_of_the_energy_eV": {"straining_the_slab": 0.06, "straining_the_adsorbate": 0.06, "between_its_periodic_images_without_the_slab": 0.0, "joining_the_two_in_those_shapes": -1.24}, "rVV10's_term_within_the_whole_eV": -0.53, "bader_charges_e": {"net_on_the_adsorbate's_atoms": -0.08, "at_its_closest_bonds_before_and_after": {"adsorbate O (which had bonds to 1 C and 1 H)": [-1.15, -1.21], "surface Ti (which had 5 N among its neighbours)": [1.84, 1.86]}}, "dipole_of_the_free_adsorbate_debye": 1.26, "work_function_clean_and_covered_eV": [2.78, 2.63], "d_band_centre_of_the_clean_site_from_the_fermi_level_eV": {"Ti": 0.83}, "structure": {"about": "In Å, from the slab's nearest atom, with z along the outward normal.", "cell_ang": [[10.77, 0.0, 0.0], [0.0, 10.77, 0.0], [0.0, 0.0, 27.0]], "adsorbate": ["O -0.39 1.69 2.23", "C -1.69 1.60 2.64", "C -2.37 2.80 2.86", "C -3.74 2.76 3.10", "C -4.42 1.55 3.14", "C -3.71 0.36 2.99", "C -2.34 0.38 2.75", "H -0.10 0.80 1.90", "H -1.82 3.73 2.79", "H -4.28 3.69 3.25", "H -5.49 1.53 3.32", "H -4.23 -0.59 3.04", "H -1.78 -0.55 2.63"], "nearest_atoms_of_the_slab": ["N 0.00 0.00 0.00", "Ti -0.41 2.11 -0.16", "Ti -2.09 -0.41 -0.18", "N -2.50 1.66 -0.10", "N -0.83 4.15 -0.04", "Ti 2.08 0.42 -0.20", "N -4.15 -0.83 -0.05", "N 1.66 2.49 -0.05", "Ti -2.91 3.73 -0.18", "N -1.66 -2.48 -0.03", "Ti -4.57 1.25 -0.18", "N -4.98 3.32 -0.05", "Ti 0.41 -2.08 -0.19", "N -6.63 0.83 -0.03", "N -3.32 5.81 -0.03", "Ti -6.21 -1.24 -0.19"]}}, "as_the_other_functionals_relaxed_it": {"rev-vdW-DF2": {"lattice_longer_by_percent": 0.1, "bond_from_its_O_to_Ti_ang": 2.43}, "vdW-DF2": {"lattice_longer_by_percent": 2.5, "binding": "Its O is bonded to 1 Ti of the surface.", "bond_from_its_O_to_Ti_ang": 2.47}}, "orbital_levels_from_the_vacuum_eV": {"about": "An empty level within 1.2 eV of the vacuum is left out.", "r²SCAN+rVV10": {"free_adsorbate": {"highest_filled": -5.7}}}, "runs_below": "They are those on the slab with its adsorbate, and any that ran out of memory. The references' had like inputs, and are left out with their warnings. The first steps were stopped after six on purpose, which the DFT code can call a failure.", "run_times": ["relaxations with a learned potential, and not DFT (117 atoms): 37 s on one shared H100.", "search for poses with the learned potential PET-MAD-S 1.6.0 and D3 (117 atoms): 1,598 s on 16 vCPUs (AMD EPYC).", "r²SCAN+rVV10 first steps from several poses in the DFT code, 3 runs (117 atoms): 471 to 1,356 s each on 8 vCPUs (AMD EPYC).", "r²SCAN+rVV10 relaxation, 4 runs (117 atoms): 1,209 to 1,972 s each on 8 vCPUs (AMD EPYC).", "r²SCAN+rVV10 single point (117 atoms): 561 s on 16 vCPUs (AMD EPYC).", "run in the DFT code that needed more memory: 362 s on 8 vCPUs (AMD EPYC).", "rev-vdW-DF2 relaxation (117 atoms): 787 s on 8 vCPUs (AMD EPYC).", "rev-vdW-DF2 single point (117 atoms): 111 s on 16 vCPUs (AMD EPYC).", "vdW-DF2 relaxation (117 atoms): 414 s on 8 vCPUs (AMD EPYC).", "vdW-DF2 single point (117 atoms): 128 s on 16 vCPUs (AMD EPYC)."]}